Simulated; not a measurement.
{"material": "ZrNi₂Ga on Ge(001)", "family": "metallic compounds on silicon and germanium", "design": {"semiconductor": "Ge", "face": "(001)", "contact": "ZrNi2Ga"}, "name": "ZrNi₂Ga on Ge(001)", "semiconductor": "Ge", "semiconductor_face": "(001)", "contact": "ZrNi2Ga", "contact_structure": "relaxed from COD 1522464", "contact_space_group": "Fm-3m", "spin": "none, so any magnetic order is left out", "terminating_element": null, "segregated_element": null, "method": "Periodic cells of alternating semiconductor and contact, each with two interfaces and its own orientation of the contact, which takes the strain. The learned potential PET-MAD chose each cell's endings and arrangement. Our DFT code then relaxed all but the semiconductor's middle in r²SCAN (PAW, 480 eV). A barrier joins r²SCAN's Fermi level to the bulk's HSE06 band edges through the electrostatic potential in that middle, with spin–orbit coupling in the valence edge. It and the interface energy are means of the cell's two interfaces. The interface energy is against the bulk semiconductor and the strained contact, whose strain energy is the learned potential's, at the chemical potentials given, which are in the middle of any range that is left free, and against the pure element for any added atoms. That with no reservoir has each cell at the potentials that favour it least, of those that the two crystals allow. A relaxation has settled once its forces are under 0.12 eV/Å and the next step promises under 0.03 eV, or once they are under 0.35 eV/Å and two steps have gained under 0.03 eV.", "check_against_measurements": {"summary": "This method failed its comparison with measurements on such contacts. Against published barriers of 12 compound contacts on Si and Ge, half of them sputtered nitrides and most with one reading, it was 0.30 eV off (root mean square). The difference between two contacts was 0.36 eV off, which is worse than the 0.26 eV of predicting none, and had the right sign in only 7 of 18 pairs that differ by 0.2 eV or more. Three of the nitrides, including the worst miss, had an amorphous layer at the interface, which the calculation lacks, but it fails without them too. SiGe and interface energies are unchecked. So these values are this method's, and aren't known to be a real contact's.", "properties": {}}, "known_limit": "In the comparison with measurements, six of the seven contacts on Ge whose electron barriers were calculated under 0.35 eV measure 0.49 to 0.60 eV. So a low calculated electron barrier on Ge, or a high one for holes, is probably not a real contact's.", "notes": ["every interface is clean and at 0 K; the search lets the outer 3 to 4 Å of each crystal mix, which for a reactive metal can take up most or all of the contact, as that may be only 11 Å thick", "the search is short and can miss the lowest arrangement, and the barriers have no image lowering or band bending", "the k-mesh is shifted to leave out the zone's centre, so states at a band's very edge aren't sampled; a negative barrier means that the Fermi level lies in the band, and its size is rough", "VASP supplied the band edges' small steps from the k-mesh to the true extrema, and the spin–orbit shift"], "caution": "Some of these results are doubtful; see the notes after them.", "electron_barrier_eV": 0.42, "hole_barrier_eV": 0.24, "hse06_band_gap_eV": 0.65, "interface_energy_J_per_m2": 0.23, "interface_energy_with_no_reservoir_J_per_m2": 0.82, "values_are": "means over the cells", "cells_without_a_result": 0, "barrier_standard_error_eV": 0.13, "barrier_standard_error_is": "from these cells' scatter", "chemical_potentials_against_the_elements_eV": {"Ge": 0.0, "Zr": -0.72, "Ni": -0.36, "Ga": -0.72}, "cells": [{"contact_face": "(100)", "contact_strains_percent": [-6.4, -6.4], "area_angstrom2": 64.4, "formula": "Ga15Ge64Ni33Zr21", "electron_barrier_eV": 0.35, "hole_barrier_eV": 0.3, "interface_energy_J_per_m2": -0.15, "rough_electron_barriers_at_the_semiconductors_upper_and_lower_faces_from_the_field_in_its_middle_eV": [0.27, 0.44], "k_mesh": [4, 4, 1], "largest_force_eV_per_angstrom": 0.057, "relaxation_settled": true, "thickest_mixed_layer_angstrom": 2.7, "contact_atoms": 69, "contact_atoms_over_3.6_angstrom_from_the_semiconductors": 35, "structure_from_the_learned_potential": {"lattice_angstrom": [[8.027, 0.0, 0.0], [0.0, 8.027, 0.0], [-3.56, 0.001, 37.281]], "species": ["Ni", "Ni", "Ni", "Ni", "Ni", "Ni", "Ni", "Ni", "Ga", "Ge", "Ge", "Ge", "Zr", "Zr", "Zr", "Zr", "Ge", "Ge", "Ge", "Ge", "Ge", "Ge", "Ge", "Ge", "Ge", "Ge", "Ge", "Ge", "Ge", "Ge", "Ge", "Ge", "Ge", "Ge", "Ge", "Ge", "Ge", "Ge", "Ge", "Ge", "Ge", "Ge", "Ge", "Ge", "Ge", "Ge", "Ge", "Ge", "Ge", "Ge", "Ge", "Ge", "Ge", "Ge", "Ge", "Ge", "Ge", "Ge", "Ge", "Ge", "Ge", "Ge", "Ge", "Ge", "Ge", "Ge", "Ge", "Ge", "Ge", "Ge", "Ge", "Ge", "Ge", "Zr", "Ge", "Ge", "Ni", "Zr", "Zr", "Zr", "Zr", "Ge", "Ge", "Ga", "Ga", "Ni", "Ni", "Ni", "Ni", "Ni", "Ni", "Ni", "Ni", "Zr", "Zr", "Zr", "Zr", "Ga", "Ga", "Ga", "Ga", "Ni", "Ni", "Ni", "Ni", "Ni", "Ni", "Ni", "Ni", "Zr", "Zr", "Zr", "Zr", "Ga", "Ga", "Ga", "Ga", "Ni", "Ni", "Ni", "Ni", "Ni", "Ni", "Ni", "Ni", "Zr", "Zr", "Zr", "Zr", "Ga", "Ga", "Ga", "Ga"], "cartesian_positions_angstrom": [[0.07, 6.043, -12.47], [3.952, 6.007, -12.477], [6.002, 3.947, -12.454], [6.042, 0.071, -12.459], [2.007, 4.018, -12.408], [2.01, 0.002, -12.413], [8.031, 2.011, -12.316], [4.02, 2.005, -12.318], [6.022, 6.025, -11.322], [2.014, 2.007, -11.048], [2.013, 6.028, -11.016], [6.026, 2.008, -11.027], [4.041, 7.916, -10.409], [8.01, 4.136, -10.416], [8.009, 7.916, -10.404], [4.037, 4.132, -10.409], [6.029, 6.035, -8.929], [2.012, 3.271, -8.486], [2.014, 0.774, -8.49], [6.028, 0.753, -8.432], [6.03, 3.315, -8.425], [0.028, 0.046, -7.131], [4.002, 0.049, -7.131], [3.998, 3.967, -7.116], [0.03, 3.966, -7.111], [4.007, 6.026, -5.738], [4.002, 2.005, -5.639], [0.009, 6.025, -5.736], [0.013, 2.002, -5.639], [6.02, 2.007, -4.257], [6.02, 6.02, -4.257], [2.007, 2.007, -4.257], [2.007, 6.02, -4.257], [6.02, 4.013, -2.838], [6.02, 8.027, -2.838], [2.007, 4.013, -2.838], [2.007, 8.027, -2.838], [0.0, 0.0, -1.419], [0.0, 4.013, -1.419], [4.013, 0.0, -1.419], [4.013, 4.013, -1.419], [0.0, 2.007, 0.0], [0.0, 6.02, 0.0], [4.013, 2.007, 0.0], [4.013, 6.02, 0.0], [2.007, 6.02, 1.419], [2.007, 2.007, 1.419], [6.02, 6.02, 1.419], [6.02, 2.007, 1.419], [2.007, 8.027, 2.838], [2.007, 4.013, 2.838], [6.02, 8.027, 2.838], [6.02, 4.013, 2.838], [4.013, 4.013, 4.257], [4.013, 0.0, 4.257], [8.027, 4.013, 4.257], [8.027, 0.0, 4.257], [4.077, 6.02, 5.692], [4.008, 2.006, 5.676], [7.99, 6.019, 5.674], [7.993, 2.006, 5.693], [2.008, 6.016, 7.018], [1.996, 2.0, 7.108], [5.983, 2.001, 7.116], [6.048, 6.015, 7.189], [2.014, 7.985, 8.494], [2.011, 4.044, 8.491], [6.026, 3.965, 8.587], [6.03, 0.037, 8.589], [4.016, 4.158, 10.028], [4.02, 7.863, 10.03], [0.017, 3.817, 10.073], [0.023, 0.189, 10.074], [1.936, 6.013, 10.534], [2.969, 1.996, 10.946], [6.932, 6.014, 11.04], [0.542, 2.005, 11.508], [4.448, 3.975, 12.783], [4.447, 0.028, 12.784], [0.451, 4.164, 12.9], [0.451, 7.867, 12.898], [6.501, 2.003, 13.118], [2.51, 6.016, 13.263], [2.394, 2.002, 13.368], [6.44, 6.015, 13.49], [6.436, 3.919, 14.672], [6.439, 0.086, 14.671], [2.521, 8.008, 14.692], [2.522, 4.023, 14.692], [4.431, 6.013, 14.705], [4.492, 2.002, 14.691], [0.368, 2.0, 14.678], [0.507, 6.017, 14.84], [2.462, 2.003, 16.38], [2.494, 6.016, 16.464], [6.474, 2.002, 16.457], [6.458, 6.017, 16.408], [0.456, 4.001, 16.353], [0.457, 8.03, 16.36], [4.477, 4.001, 16.381], [4.476, 8.03, 16.374], [4.436, 2.002, 18.09], [4.504, 6.028, 18.103], [0.491, 2.013, 18.086], [0.436, 6.016, 18.048], [2.457, 3.972, 18.075], [2.468, 8.06, 18.075], [6.486, 4.034, 18.085], [6.474, 8.0, 18.087], [0.461, 8.016, 19.761], [0.462, 4.025, 19.775], [4.469, 8.028, 19.785], [4.469, 4.012, 19.768], [6.482, 2.006, 19.744], [6.48, 6.019, 19.796], [2.461, 2.006, 19.796], [2.466, 6.02, 19.754], [2.454, 8.026, 21.474], [2.474, 4.023, 21.472], [6.492, 8.062, 21.466], [6.477, 3.987, 21.464], [0.432, 2.002, 21.449], [0.466, 6.029, 21.478], [4.496, 2.015, 21.46], [4.458, 6.009, 21.463], [6.472, 6.022, 23.086], [6.479, 2.011, 23.142], [2.467, 6.022, 23.098], [2.462, 2.011, 23.095], [4.476, 8.047, 23.202], [4.472, 4.002, 23.23], [0.455, 8.041, 23.227], [0.451, 4.001, 23.206]]}, "structure_relaxed_in_r2scan": {"lattice_angstrom": [[8.027, 0.0, 0.0], [0.0, 8.027, 0.0], [-3.538, 0.005, 37.445]], "species": ["Ni", "Ni", "Ni", "Ni", "Ni", "Ni", "Ni", "Ni", "Ga", "Ge", "Ge", "Ge", "Zr", "Zr", "Zr", "Zr", "Ge", "Ge", "Ge", "Ge", "Ge", "Ge", "Ge", "Ge", "Ge", "Ge", "Ge", "Ge", "Ge", "Ge", "Ge", "Ge", "Ge", "Ge", "Ge", "Ge", "Ge", "Ge", "Ge", "Ge", "Ge", "Ge", "Ge", "Ge", "Ge", "Ge", "Ge", "Ge", "Ge", "Ge", "Ge", "Ge", "Ge", "Ge", "Ge", "Ge", "Ge", "Ge", "Ge", "Ge", "Ge", "Ge", "Ge", "Ge", "Ge", "Ge", "Ge", "Ge", "Ge", "Ge", "Ge", "Ge", "Ge", "Zr", "Ge", "Ge", "Ni", "Zr", "Zr", "Zr", "Zr", "Ge", "Ge", "Ga", "Ga", "Ni", "Ni", "Ni", "Ni", "Ni", "Ni", "Ni", "Ni", "Zr", "Zr", "Zr", "Zr", "Ga", "Ga", "Ga", "Ga", "Ni", "Ni", "Ni", "Ni", "Ni", "Ni", "Ni", "Ni", "Zr", "Zr", "Zr", "Zr", "Ga", "Ga", "Ga", "Ga", "Ni", "Ni", "Ni", "Ni", "Ni", "Ni", "Ni", "Ni", "Zr", "Zr", "Zr", "Zr", "Ga", "Ga", "Ga", "Ga"], "cartesian_positions_angstrom": [[0.11, 6.19, -12.636], [3.906, 5.843, -12.634], [5.766, 3.943, -12.601], [6.258, 0.061, -12.598], [1.934, 4.034, -12.502], [2.087, -0.035, -12.494], [8.049, 2.077, -12.395], [4.005, 1.901, -12.387], [6.022, 6.012, -11.513], [2.012, 1.999, -11.139], [2.008, 6.012, -11.077], [6.026, 2.005, -11.19], [4.062, 7.883, -10.559], [7.984, 4.14, -10.576], [7.994, 7.909, -10.519], [4.046, 4.115, -10.52], [6.023, 6.02, -9.092], [1.988, 3.263, -8.527], [2.02, 0.765, -8.534], [6.021, 0.729, -8.461], [6.024, 3.317, -8.446], [0.031, 0.039, -7.15], [3.996, 0.045, -7.144], [3.978, 3.969, -7.137], [0.022, 3.964, -7.121], [4.005, 6.02, -5.734], [4.003, 2.006, -5.649], [0.008, 6.021, -5.731], [0.011, 1.994, -5.646], [6.02, 2.007, -4.257], [6.02, 6.02, -4.257], [2.007, 2.007, -4.257], [2.007, 6.02, -4.257], [6.02, 4.013, -2.838], [6.02, 8.027, -2.838], [2.007, 4.013, -2.838], [2.007, 8.027, -2.838], [0.0, 0.0, -1.419], [0.0, 4.013, -1.419], [4.013, 0.0, -1.419], [4.013, 4.013, -1.419], [0.0, 2.007, 0.0], [0.0, 6.02, 0.0], [4.013, 2.007, 0.0], [4.013, 6.02, 0.0], [2.007, 6.02, 1.419], [2.007, 2.007, 1.419], [6.02, 6.02, 1.419], [6.02, 2.007, 1.419], [2.007, 8.027, 2.838], [2.007, 4.013, 2.838], [6.02, 8.027, 2.838], [6.02, 4.013, 2.838], [4.013, 4.013, 4.257], [4.013, 0.0, 4.257], [8.027, 4.013, 4.257], [8.027, 0.0, 4.257], [4.07, 6.018, 5.7], [3.999, 2.007, 5.683], [8.002, 6.02, 5.686], [7.992, 2.005, 5.675], [2.021, 6.02, 7.051], [1.97, 2.007, 7.105], [5.994, 2.001, 7.097], [6.049, 6.018, 7.194], [2.017, 8.015, 8.517], [1.999, 4.024, 8.516], [6.038, 3.954, 8.579], [6.04, 0.049, 8.584], [4.034, 4.13, 10.024], [4.04, 7.892, 10.044], [-0.016, 3.796, 10.123], [0.004, 0.231, 10.101], [2.033, 6.01, 10.534], [3.009, 2.002, 11.004], [7.147, 6.021, 11.112], [0.611, 2.02, 11.511], [4.453, 3.949, 12.806], [4.443, 0.071, 12.832], [0.489, 4.16, 12.972], [0.477, 7.882, 12.92], [6.524, 2.002, 13.14], [2.545, 6.025, 13.276], [2.398, 2.021, 13.433], [6.455, 5.998, 13.484], [6.392, 3.89, 14.718], [6.436, 0.07, 14.692], [2.486, 8.032, 14.745], [2.638, 4.022, 14.742], [4.46, 6.004, 14.716], [4.493, 2.018, 14.823], [0.352, 1.898, 14.775], [0.541, 6.098, 14.865], [2.476, 2.01, 16.499], [2.516, 6.008, 16.458], [6.499, 1.988, 16.574], [6.494, 6.019, 16.408], [0.479, 4.006, 16.212], [0.478, 8.044, 16.49], [4.517, 3.986, 16.498], [4.488, 8.011, 16.293], [4.454, 1.704, 18.157], [4.508, 6.04, 18.125], [0.511, 2.373, 18.165], [0.498, 5.966, 18.096], [2.371, 4.096, 18.132], [2.624, 7.931, 18.116], [6.69, 4.14, 18.13], [6.307, 7.9, 18.141], [0.472, 8.097, 19.569], [0.489, 4.094, 20.058], [4.483, 7.962, 20.041], [4.511, 3.947, 19.606], [6.504, 2.009, 19.695], [6.502, 6.024, 19.908], [2.484, 2.01, 19.764], [2.487, 6.022, 19.893], [2.303, 8.164, 21.509], [2.684, 3.877, 21.514], [6.643, 8.194, 21.496], [6.352, 3.841, 21.52], [0.435, 1.978, 21.506], [0.473, 6.419, 21.468], [4.534, 2.02, 21.52], [4.499, 5.651, 21.48], [6.501, 6.023, 23.039], [6.501, 1.999, 23.279], [2.48, 6.018, 23.058], [2.48, 2.007, 23.181], [4.514, 8.023, 23.107], [4.46, 4.021, 23.442], [0.509, 8.014, 23.443], [0.447, 4.014, 23.106]]}}, {"contact_face": "(110)", "contact_strains_percent": [-0.7, -6.4], "area_angstrom2": 96.6, "formula": "Ga24Ge97Ni47Zr26", "electron_barrier_eV": 0.22, "hole_barrier_eV": 0.43, "interface_energy_J_per_m2": 0.28, "depth_of_the_deepest_atom_whose_bonding_differs_from_the_bulks_angstrom": 4.3, "k_mesh": [4, 2, 1], "largest_force_eV_per_angstrom": 0.1, "relaxation_settled": true, "thickest_mixed_layer_angstrom": 0.6, "contact_atoms": 97, "contact_atoms_over_3.6_angstrom_from_the_semiconductors": 63, "structure_from_the_learned_potential": {"lattice_angstrom": [[8.027, 0.0, 0.0], [0.0, 12.04, 0.0], [2.012, -0.359, 37.12]], "species": ["Ga", "Ga", "Ni", "Ni", "Zr", "Zr", "Ga", "Ni", "Ga", "Zr", "Zr", "Ni", "Ni", "Ni", "Ni", "Ni", "Ga", "Ga", "Ga", "Ni", "Ni", "Ga", "Ni", "Ni", "Ni", "Zr", "Zr", "Ni", "Ni", "Zr", "Ge", "Zr", "Ge", "Ge", "Ge", "Ge", "Ge", "Ge", "Ge", "Ge", "Ge", "Ge", "Ge", "Ge", "Ge", "Ge", "Ge", "Ge", "Ge", "Ge", "Ge", "Ge", "Ge", "Ge", "Ge", "Ge", "Ge", "Ge", "Ge", "Ge", "Ge", "Ge", "Ge", "Ge", "Ge", "Ge", "Ge", "Ge", "Ge", "Ge", "Ge", "Ge", "Ge", "Ge", "Ge", "Ge", "Ge", "Ge", "Ge", "Ge", "Ge", "Ge", "Ge", "Ge", "Ge", "Ge", "Ge", "Ge", "Ge", "Ge", "Ge", "Ge", "Ge", "Ge", "Ge", "Ge", "Ge", "Ge", "Ge", "Ge", "Ge", "Ge", "Ge", "Ge", "Ge", "Ge", "Ge", "Ge", "Ge", "Ge", "Ge", "Ge", "Ge", "Ge", "Ge", "Ge", "Ge", "Ge", "Ge", "Ge", "Ge", "Ge", "Zr", "Zr", "Ge", "Ge", "Ge", "Ge", "Ge", "Ge", "Zr", "Ni", "Ni", "Zr", "Ni", "Ni", "Ni", "Ni", "Zr", "Zr", "Ga", "Ni", "Ni", "Ga", "Ga", "Ga", "Ni", "Ni", "Ni", "Zr", "Zr", "Ni", "Zr", "Zr", "Ni", "Ni", "Ni", "Ni", "Ga", "Ga", "Ga", "Ga", "Ni", "Ni", "Ni", "Ni", "Zr", "Zr", "Zr", "Zr", "Ga", "Ga", "Ga", "Ga", "Ni", "Ni", "Ni", "Ni", "Ni", "Ni", "Ni", "Ni", "Zr", "Zr", "Zr", "Zr", "Ga", "Ga", "Ga", "Ga", "Ni", "Ni", "Ni", "Ni"], "cartesian_positions_angstrom": [[8.013, 11.926, -15.762], [4.037, 11.945, -15.816], [2.0, 7.112, -15.85], [5.987, 7.333, -15.655], [7.832, 2.853, -15.972], [4.177, 2.897, -15.968], [7.995, 5.836, -15.589], [6.032, 10.32, -15.71], [4.017, 5.86, -15.475], [3.786, 8.95, -15.573], [0.208, 8.907, -15.527], [2.012, 4.488, -15.352], [5.996, 4.627, -15.201], [2.001, 1.414, -15.807], [2.017, 11.16, -14.787], [6.025, 0.534, -14.707], [5.972, 9.121, -13.672], [2.011, 2.788, -13.787], [6.007, 2.769, -13.722], [4.187, 10.826, -13.527], [7.89, 10.803, -13.478], [2.078, 9.248, -13.4], [3.922, 1.31, -13.652], [8.038, 4.213, -13.585], [0.066, 1.355, -13.565], [1.904, 6.28, -13.359], [6.141, 6.24, -13.224], [4.013, 4.192, -13.334], [4.037, 8.055, -12.754], [2.03, 12.157, -12.289], [8.0, 8.176, -12.462], [6.002, 0.177, -12.155], [3.985, 5.927, -11.576], [3.995, 2.453, -11.6], [0.032, 2.464, -11.484], [4.037, 9.982, -11.365], [8.067, 5.128, -11.406], [8.022, 10.272, -11.175], [6.033, 5.943, -10.103], [2.008, 5.934, -10.072], [5.986, 2.066, -10.011], [2.058, 2.03, -10.01], [2.068, 10.111, -9.846], [5.979, 10.096, -9.821], [1.986, 7.974, -8.619], [6.05, 7.962, -8.607], [2.042, 0.078, -8.463], [5.998, 0.089, -8.468], [2.053, 4.003, -8.543], [5.991, 4.026, -8.545], [4.014, 7.985, -7.181], [8.034, 8.009, -7.141], [8.036, 4.016, -7.147], [8.032, 0.036, -7.085], [4.019, 0.031, -7.033], [4.019, 4.009, -7.087], [4.016, 2.028, -5.645], [4.013, 6.024, -5.685], [4.015, 9.999, -5.703], [-0.001, 2.035, -5.676], [0.002, 6.013, -5.694], [-0.0, 10.03, -5.7], [6.02, 10.033, -4.257], [6.02, 2.007, -4.257], [6.02, 6.02, -4.257], [2.007, 10.033, -4.257], [2.007, 2.007, -4.257], [2.007, 6.02, -4.257], [6.02, 12.04, -2.838], [6.02, 4.013, -2.838], [6.02, 8.027, -2.838], [2.007, 12.04, -2.838], [2.007, 4.013, -2.838], [2.007, 8.027, -2.838], [0.0, 8.027, -1.419], [0.0, 0.0, -1.419], [0.0, 4.013, -1.419], [4.013, 8.027, -1.419], [4.013, 0.0, -1.419], [4.013, 4.013, -1.419], [0.0, 10.033, 0.0], [0.0, 2.007, 0.0], [0.0, 6.02, 0.0], [4.013, 10.033, 0.0], [4.013, 2.007, 0.0], [4.013, 6.02, 0.0], [2.007, 6.02, 1.419], [2.007, 10.033, 1.419], [2.007, 2.007, 1.419], [6.02, 6.02, 1.419], [6.02, 10.033, 1.419], [6.02, 2.007, 1.419], [2.007, 8.027, 2.838], [2.007, 12.04, 2.838], [2.007, 4.013, 2.838], [6.02, 8.027, 2.838], [6.02, 12.04, 2.838], [6.02, 4.013, 2.838], [4.013, 4.013, 4.257], [4.013, 8.027, 4.257], [4.013, 0.0, 4.257], [8.027, 4.013, 4.257], [8.027, 8.027, 4.257], [8.027, 0.0, 4.257], [4.01, 6.02, 5.69], [4.008, 10.046, 5.716], [4.012, 1.996, 5.676], [8.023, 6.021, 5.686], [8.021, 10.046, 5.709], [8.024, 1.995, 5.672], [2.002, 1.868, 7.084], [6.02, 1.868, 7.085], [1.999, 6.049, 7.103], [6.017, 10.205, 7.146], [6.018, 6.049, 7.105], [1.994, 10.205, 7.146], [1.99, 3.806, 8.509], [6.018, 3.806, 8.51], [6.027, 8.323, 8.639], [1.996, 8.322, 8.636], [6.022, 0.049, 8.742], [1.99, 0.05, 8.742], [6.024, 6.103, 9.934], [1.977, 6.103, 9.933], [4.002, 3.943, 10.074], [8.014, 3.935, 10.098], [8.018, 11.934, 10.235], [4.002, 11.947, 10.194], [8.016, 8.176, 10.469], [4.003, 8.191, 10.385], [2.063, 2.136, 11.756], [8.014, 6.011, 11.537], [4.0, 6.08, 11.47], [5.945, 2.142, 11.757], [8.015, 10.066, 11.79], [3.999, 10.039, 11.734], [8.017, 0.572, 12.428], [4.002, 0.425, 12.418], [2.021, 8.205, 12.598], [5.986, 8.209, 12.601], [2.006, 11.017, 12.624], [4.004, 3.825, 12.409], [-0.01, 3.639, 12.406], [5.997, 11.02, 12.615], [5.978, 5.375, 12.695], [2.027, 5.372, 12.692], [1.982, 0.876, 14.053], [6.024, 3.416, 14.049], [6.025, 0.884, 14.04], [8.023, 5.18, 14.573], [3.999, 5.133, 14.714], [1.979, 3.409, 14.04], [-0.014, 11.173, 14.672], [4.013, 11.246, 14.772], [2.004, 9.572, 15.016], [6.008, 9.56, 15.029], [6.004, 6.816, 14.918], [2.009, 6.821, 14.923], [8.02, 8.203, 14.879], [4.006, 8.203, 14.924], [4.003, 2.143, 14.219], [8.018, 2.144, 14.515], [8.022, 6.424, 16.75], [8.026, 0.663, 16.845], [4.003, 6.621, 16.929], [4.007, 0.423, 17.206], [5.844, 2.128, 16.532], [6.115, 8.106, 17.168], [2.174, 2.147, 16.541], [1.901, 8.132, 17.158], [1.999, 11.194, 17.002], [1.985, 5.181, 16.91], [6.021, 11.199, 17.008], [6.032, 5.16, 16.876], [4.007, 3.911, 17.07], [4.017, 9.713, 17.04], [8.024, 3.681, 16.796], [8.019, 9.885, 17.08], [6.018, 3.541, 18.684], [6.074, 9.722, 19.173], [2.001, 3.58, 18.716], [1.941, 9.688, 19.227], [3.994, 11.188, 19.377], [4.044, 5.196, 19.265], [8.046, 11.445, 19.241], [7.985, 5.196, 19.261], [8.021, 8.329, 19.427], [8.023, 2.247, 18.8], [4.004, 8.232, 19.168], [4.011, 2.253, 19.074], [2.049, 0.901, 18.933], [1.971, 6.914, 19.538], [5.97, 0.869, 18.962], [6.041, 6.948, 19.591]]}, "structure_relaxed_in_r2scan": {"lattice_angstrom": [[8.027, 0.0, 0.0], [0.0, 12.04, 0.0], [2.013, -0.447, 37.101]], "species": ["Ga", "Ga", "Ni", "Ni", "Zr", "Zr", "Ga", "Ni", "Ga", "Zr", "Zr", "Ni", "Ni", "Ni", "Ni", "Ni", "Ga", "Ga", "Ga", "Ni", "Ni", "Ga", "Ni", "Ni", "Ni", "Zr", "Zr", "Ni", "Ni", "Zr", "Ge", "Zr", "Ge", "Ge", "Ge", "Ge", "Ge", "Ge", "Ge", "Ge", "Ge", "Ge", "Ge", "Ge", "Ge", "Ge", "Ge", "Ge", "Ge", "Ge", "Ge", "Ge", "Ge", "Ge", "Ge", "Ge", "Ge", "Ge", "Ge", "Ge", "Ge", "Ge", "Ge", "Ge", "Ge", "Ge", "Ge", "Ge", "Ge", "Ge", "Ge", "Ge", "Ge", "Ge", "Ge", "Ge", "Ge", "Ge", "Ge", "Ge", "Ge", "Ge", "Ge", "Ge", "Ge", "Ge", "Ge", "Ge", "Ge", "Ge", "Ge", "Ge", "Ge", "Ge", "Ge", "Ge", "Ge", "Ge", "Ge", "Ge", "Ge", "Ge", "Ge", "Ge", "Ge", "Ge", "Ge", "Ge", "Ge", "Ge", "Ge", "Ge", "Ge", "Ge", "Ge", "Ge", "Ge", "Ge", "Ge", "Ge", "Ge", "Ge", "Zr", "Zr", "Ge", "Ge", "Ge", "Ge", "Ge", "Ge", "Zr", "Ni", "Ni", "Zr", "Ni", "Ni", "Ni", "Ni", "Zr", "Zr", "Ga", "Ni", "Ni", "Ga", "Ga", "Ga", "Ni", "Ni", "Ni", "Zr", "Zr", "Ni", "Zr", "Zr", "Ni", "Ni", "Ni", "Ni", "Ga", "Ga", "Ga", "Ga", "Ni", "Ni", "Ni", "Ni", "Zr", "Zr", "Zr", "Zr", "Ga", "Ga", "Ga", "Ga", "Ni", "Ni", "Ni", "Ni", "Ni", "Ni", "Ni", "Ni", "Zr", "Zr", "Zr", "Zr", "Ga", "Ga", "Ga", "Ga", "Ni", "Ni", "Ni", "Ni"], "cartesian_positions_angstrom": [[8.011, 11.929, -15.768], [4.037, 11.96, -15.835], [2.006, 7.154, -15.81], [5.976, 7.322, -15.66], [7.868, 2.881, -15.946], [4.14, 2.941, -15.935], [7.998, 5.849, -15.604], [6.029, 10.349, -15.772], [4.01, 5.887, -15.437], [3.814, 8.975, -15.608], [0.17, 8.9, -15.556], [2.016, 4.525, -15.256], [5.988, 4.631, -15.169], [2.001, 1.392, -15.738], [2.021, 11.15, -14.778], [6.025, 0.511, -14.664], [5.973, 9.109, -13.708], [2.0, 2.784, -13.745], [6.008, 2.754, -13.736], [4.197, 10.826, -13.54], [7.874, 10.811, -13.494], [2.066, 9.182, -13.472], [3.918, 1.299, -13.646], [8.018, 4.221, -13.596], [0.062, 1.36, -13.554], [1.85, 6.295, -13.321], [6.17, 6.254, -13.205], [4.009, 4.147, -13.267], [4.04, 7.994, -12.832], [2.033, 12.092, -12.347], [7.981, 8.214, -12.491], [6.012, 0.158, -12.174], [3.986, 5.881, -11.578], [3.99, 2.422, -11.594], [0.034, 2.418, -11.456], [4.08, 9.869, -11.429], [8.059, 5.047, -11.392], [8.003, 10.261, -11.184], [6.032, 5.949, -10.1], [2.008, 5.933, -10.07], [5.968, 2.069, -9.987], [2.069, 2.043, -9.989], [2.092, 10.098, -9.897], [5.966, 10.08, -9.814], [1.982, 7.979, -8.619], [6.053, 7.956, -8.587], [2.055, 0.059, -8.491], [5.983, 0.075, -8.473], [2.047, 4.012, -8.521], [5.99, 4.039, -8.533], [4.01, 7.987, -7.178], [8.037, 8.015, -7.13], [8.03, 4.02, -7.135], [8.037, 0.034, -7.109], [4.012, 0.03, -7.035], [4.019, 4.01, -7.075], [4.014, 2.024, -5.643], [4.012, 6.027, -5.683], [4.014, 10.002, -5.703], [0.0, 2.027, -5.681], [0.003, 6.017, -5.692], [0.001, 10.04, -5.704], [6.02, 10.033, -4.257], [6.02, 2.007, -4.257], [6.02, 6.02, -4.257], [2.007, 10.033, -4.257], [2.007, 2.007, -4.257], [2.007, 6.02, -4.257], [6.02, 12.04, -2.838], [6.02, 4.013, -2.838], [6.02, 8.027, -2.838], [2.007, 12.04, -2.838], [2.007, 4.013, -2.838], [2.007, 8.027, -2.838], [0.0, 8.027, -1.419], [0.0, 0.0, -1.419], [0.0, 4.013, -1.419], [4.013, 8.027, -1.419], [4.013, 0.0, -1.419], [4.013, 4.013, -1.419], [0.0, 10.033, 0.0], [0.0, 2.007, 0.0], [0.0, 6.02, 0.0], [4.013, 10.033, 0.0], [4.013, 2.007, 0.0], [4.013, 6.02, 0.0], [2.007, 6.02, 1.419], [2.007, 10.033, 1.419], [2.007, 2.007, 1.419], [6.02, 6.02, 1.419], [6.02, 10.033, 1.419], [6.02, 2.007, 1.419], [2.007, 8.027, 2.838], [2.007, 12.04, 2.838], [2.007, 4.013, 2.838], [6.02, 8.027, 2.838], [6.02, 12.04, 2.838], [6.02, 4.013, 2.838], [4.013, 4.013, 4.257], [4.013, 8.027, 4.257], [4.013, 0.0, 4.257], [8.027, 4.013, 4.257], [8.027, 8.027, 4.257], [8.027, 0.0, 4.257], [4.015, 6.017, 5.666], [4.013, 10.046, 5.697], [4.012, 2.002, 5.686], [8.027, 6.019, 5.674], [8.026, 10.048, 5.691], [8.026, 2.004, 5.683], [2.003, 1.895, 7.11], [6.022, 1.895, 7.11], [2.015, 6.083, 7.061], [6.024, 10.205, 7.12], [6.014, 6.084, 7.063], [2.002, 10.205, 7.119], [2.005, 3.909, 8.464], [6.017, 3.909, 8.464], [6.053, 8.268, 8.556], [1.971, 8.266, 8.551], [6.032, 0.045, 8.743], [1.994, 0.045, 8.742], [6.049, 6.147, 9.987], [1.971, 6.148, 9.987], [4.01, 4.006, 10.082], [8.023, 3.978, 10.107], [8.026, 11.893, 10.252], [4.012, 11.954, 10.194], [8.024, 8.137, 10.627], [4.01, 8.2, 10.29], [2.128, 2.103, 11.797], [8.023, 5.944, 11.59], [4.01, 6.126, 11.486], [5.891, 2.108, 11.793], [8.024, 10.08, 11.816], [4.008, 10.012, 11.692], [8.024, 0.59, 12.424], [4.009, 0.352, 12.434], [2.149, 8.218, 12.64], [5.87, 8.221, 12.644], [2.013, 11.014, 12.63], [4.01, 3.883, 12.404], [-0.003, 3.581, 12.38], [6.006, 11.015, 12.621], [5.975, 5.397, 12.736], [2.044, 5.396, 12.734], [1.999, 0.858, 14.079], [6.031, 3.396, 14.02], [6.02, 0.866, 14.061], [8.025, 5.134, 14.598], [4.006, 5.131, 14.747], [1.988, 3.393, 14.016], [-0.011, 11.162, 14.666], [4.017, 11.213, 14.766], [1.99, 9.563, 15.034], [6.026, 9.554, 15.049], [6.026, 6.796, 14.96], [1.992, 6.799, 14.962], [8.022, 8.185, 14.883], [4.008, 8.182, 14.985], [4.007, 2.138, 14.188], [8.025, 2.121, 14.538], [8.025, 6.42, 16.79], [8.029, 0.674, 16.879], [4.01, 6.621, 17.01], [4.007, 0.416, 17.213], [5.857, 2.128, 16.532], [6.115, 8.13, 17.157], [2.164, 2.152, 16.553], [1.903, 8.148, 17.145], [1.998, 11.219, 16.973], [1.993, 5.184, 16.962], [6.025, 11.224, 16.98], [6.028, 5.169, 16.936], [4.01, 3.889, 17.068], [4.015, 9.71, 17.087], [8.023, 3.677, 16.878], [8.021, 9.891, 17.068], [6.007, 3.492, 18.701], [6.089, 9.722, 19.18], [2.011, 3.55, 18.751], [1.932, 9.656, 19.239], [3.988, 11.169, 19.352], [4.047, 5.11, 19.31], [8.053, 11.425, 19.21], [7.978, 5.124, 19.285], [8.02, 8.235, 19.376], [8.024, 2.215, 18.828], [4.0, 8.187, 19.159], [4.012, 2.208, 19.08], [2.046, 0.888, 18.941], [1.983, 6.812, 19.46], [5.976, 0.846, 18.964], [6.019, 6.863, 19.536]]}}, {"contact_face": "(110)", "contact_strains_percent": [-0.7, -6.4], "area_angstrom2": 96.6, "formula": "Ga23Ge93Ni48Zr28", "electron_barrier_eV": 0.68, "hole_barrier_eV": -0.02, "interface_energy_J_per_m2": 0.57, "rough_electron_barriers_at_the_semiconductors_upper_and_lower_faces_from_the_field_in_its_middle_eV": [0.61, 0.74], "depth_of_the_deepest_atom_whose_bonding_differs_from_the_bulks_angstrom": 5.7, "k_mesh": [6, 2, 1], "largest_force_eV_per_angstrom": 0.098, "relaxation_settled": true, "thickest_mixed_layer_angstrom": 3.1, "contact_atoms": 99, "contact_atoms_over_3.6_angstrom_from_the_semiconductors": 55, "structure_from_the_learned_potential": {"lattice_angstrom": [[4.013, 4.013, 0.0], [-12.04, 12.04, 0.0], [1.603, -1.051, 36.196]], "species": ["Ga", "Ga", "Ga", "Ga", "Ni", "Zr", "Ni", "Zr", "Ni", "Ni", "Zr", "Ni", "Ni", "Zr", "Ni", "Ni", "Ni", "Ga", "Ga", "Ga", "Ni", "Ge", "Ni", "Zr", "Zr", "Zr", "Ni", "Ni", "Ge", "Ge", "Ge", "Zr", "Ni", "Ni", "Ge", "Ge", "Ge", "Zr", "Ge", "Ge", "Zr", "Ge", "Ge", "Ni", "Ge", "Ge", "Ge", "Ge", "Ge", "Ge", "Ge", "Ge", "Ge", "Ge", "Ge", "Ge", "Ge", "Ge", "Ge", "Ge", "Ge", "Ge", "Ge", "Ge", "Ge", "Ge", "Ge", "Ge", "Ge", "Ge", "Ge", "Ge", "Ge", "Ge", "Ge", "Ge", "Ge", "Ge", "Ge", "Ge", "Ge", "Ge", "Ge", "Ge", "Ge", "Ge", "Ge", "Ge", "Ge", "Ge", "Ge", "Ge", "Ge", "Ge", "Ge", "Ge", "Ge", "Ge", "Ge", "Ge", "Ge", "Ge", "Ge", "Ge", "Ge", "Ge", "Ge", "Ge", "Ge", "Ge", "Ge", "Ge", "Ge", "Ge", "Ge", "Ge", "Ge", "Ni", "Ge", "Ge", "Ge", "Ge", "Ge", "Zr", "Ge", "Zr", "Ge", "Ge", "Zr", "Ge", "Ni", "Ni", "Zr", "Ga", "Ni", "Zr", "Ni", "Zr", "Ga", "Ni", "Ni", "Ni", "Ga", "Ga", "Ni", "Ni", "Ni", "Zr", "Zr", "Zr", "Ni", "Ni", "Zr", "Ni", "Ga", "Ni", "Ga", "Ni", "Ga", "Ga", "Zr", "Zr", "Zr", "Zr", "Ni", "Ni", "Ni", "Ni", "Ga", "Ga", "Ga", "Ga", "Ni", "Ni", "Ni", "Ni", "Zr", "Zr", "Zr", "Zr", "Ni", "Ni", "Ni", "Ni", "Ga", "Ga", "Ga", "Ga", "Ni", "Ni", "Ni", "Ni"], "cartesian_positions_angstrom": [[-7.243, 13.714, -15.753], [-4.11, 10.754, -15.861], [-1.205, 7.734, -15.604], [1.741, 4.538, -15.039], [-4.762, 13.214, -15.78], [-0.503, 2.71, -15.657], [-3.655, 8.137, -15.799], [-6.179, 8.943, -15.769], [4.198, 4.006, -15.311], [2.131, 2.206, -15.433], [-3.075, 5.599, -15.531], [-1.712, 10.205, -15.766], [-0.653, 5.203, -15.056], [-9.177, 11.763, -15.43], [0.985, 6.85, -14.777], [-6.051, 11.588, -14.581], [-6.22, 14.033, -13.645], [-7.739, 10.092, -13.762], [0.745, 1.448, -13.507], [-4.874, 7.208, -13.764], [-3.397, 11.661, -13.731], [-1.796, 4.093, -13.288], [-0.26, 8.714, -13.47], [-2.734, 9.007, -13.476], [-8.688, 14.672, -13.034], [-0.161, 6.33, -12.446], [2.397, 5.56, -12.806], [-7.472, 12.169, -12.543], [-9.786, 11.92, -12.297], [1.067, 3.728, -11.827], [-5.129, 12.434, -12.317], [-5.418, 9.74, -12.289], [-2.723, 5.645, -11.744], [-1.172, 3.621, -11.08], [-2.632, 11.391, -11.525], [-0.941, 9.147, -11.19], [-3.807, 7.627, -11.267], [0.248, 1.178, -10.735], [-7.802, 10.437, -10.901], [1.463, 6.065, -10.03], [-6.579, 13.915, -10.533], [2.718, 2.308, -10.061], [-1.386, 6.047, -9.9], [-3.038, 9.61, -10.161], [-5.568, 9.88, -9.518], [-10.003, 11.999, -8.71], [-6.224, 7.628, -8.58], [-1.864, 4.033, -8.58], [-2.06, 8.109, -8.614], [2.094, 4.129, -8.514], [-5.983, 12.124, -8.491], [-4.098, 7.89, -7.161], [0.119, 0.12, -7.119], [0.018, 8.12, -7.196], [-8.038, 12.056, -7.162], [0.07, 4.004, -7.078], [-8.073, 8.004, -7.018], [-8.029, 10.059, -5.681], [-8.034, 14.084, -5.727], [-3.999, 5.999, -5.648], [-4.039, 9.95, -5.701], [0.023, 2.037, -5.633], [0.006, 6.079, -5.733], [-2.007, 10.033, -4.257], [-6.02, 10.033, -4.257], [2.007, 6.02, -4.257], [-2.007, 6.02, -4.257], [-6.02, 14.047, -4.257], [2.007, 2.007, -4.257], [-6.02, 8.027, -2.838], [-6.02, 12.04, -2.838], [-2.007, 4.013, -2.838], [-2.007, 8.027, -2.838], [-10.033, 12.04, -2.838], [2.007, 4.013, -2.838], [0.0, 8.027, -1.419], [-4.013, 8.027, -1.419], [4.013, 4.013, -1.419], [0.0, 4.013, -1.419], [-4.013, 12.04, -1.419], [-8.027, 12.04, -1.419], [-4.013, 6.02, 0.0], [-4.013, 10.033, 0.0], [0.0, 2.007, 0.0], [0.0, 6.02, 0.0], [-8.027, 10.033, 0.0], [-8.027, 14.047, 0.0], [2.007, 6.02, 1.419], [-2.007, 6.02, 1.419], [-6.02, 14.047, 1.419], [2.007, 2.007, 1.419], [-2.007, 10.033, 1.419], [-6.02, 10.033, 1.419], [-2.007, 4.013, 2.838], [-2.007, 8.027, 2.838], [-10.033, 12.04, 2.838], [2.007, 4.013, 2.838], [-6.02, 8.027, 2.838], [-6.02, 12.04, 2.838], [4.013, 4.013, 4.257], [0.0, 4.013, 4.257], [-4.013, 12.04, 4.257], [-8.027, 12.04, 4.257], [0.0, 8.027, 4.257], [-4.013, 8.027, 4.257], [-0.03, 2.082, 5.721], [0.11, 6.041, 5.684], [-8.061, 9.988, 5.724], [-8.041, 14.002, 5.665], [-3.994, 6.018, 5.676], [-3.984, 10.024, 5.721], [2.01, 2.075, 7.121], [-6.092, 13.846, 7.145], [-1.926, 9.45, 7.139], [-6.057, 9.806, 7.171], [-1.953, 2.732, 7.144], [-1.895, 5.337, 6.931], [-3.676, 6.567, 8.062], [-10.588, 11.972, 8.232], [-6.44, 11.812, 8.648], [-5.788, 7.56, 8.61], [2.936, 3.873, 8.746], [-1.692, 6.496, 9.297], [-3.88, 9.592, 9.025], [-0.586, 3.656, 9.666], [1.201, 5.87, 9.609], [-3.576, 4.599, 9.429], [-8.706, 11.896, 9.896], [1.426, 1.865, 10.383], [-4.894, 11.622, 10.604], [-6.61, 7.776, 10.758], [-1.015, 7.846, 11.01], [-4.053, 6.98, 11.027], [3.349, 3.75, 11.408], [-1.062, 2.284, 11.706], [-7.468, 10.353, 11.709], [0.76, 4.15, 11.799], [-1.842, 4.901, 11.801], [-2.602, 9.524, 11.576], [-10.151, 11.448, 11.852], [-8.462, 13.248, 11.848], [-5.053, 9.392, 11.724], [-6.135, 13.118, 12.09], [0.54, 6.543, 12.22], [0.514, 1.004, 13.099], [2.089, 2.603, 13.182], [-5.569, 7.184, 13.139], [-4.157, 11.338, 13.445], [-1.141, 8.378, 13.655], [2.081, 5.034, 14.086], [-8.819, 9.837, 14.04], [-3.728, 8.75, 13.748], [-7.489, 14.599, 14.064], [-6.761, 11.918, 14.109], [-0.25, 3.339, 13.926], [-2.635, 3.712, 14.149], [-9.162, 12.255, 14.01], [-0.634, 5.751, 14.145], [-3.135, 6.267, 13.943], [-6.272, 9.401, 14.007], [-4.793, 7.745, 15.894], [-7.667, 10.741, 16.233], [1.28, 1.804, 15.75], [-1.646, 4.75, 16.276], [-4.224, 5.189, 16.03], [-7.339, 8.178, 16.017], [-10.212, 11.295, 16.341], [-1.26, 2.19, 16.434], [0.356, 6.744, 16.199], [-2.718, 9.733, 15.964], [-5.762, 12.844, 16.234], [3.323, 3.738, 16.353], [0.906, 4.362, 16.479], [-2.173, 7.331, 15.924], [-5.062, 10.445, 15.766], [-8.216, 13.265, 16.347], [-4.28, 11.103, 18.305], [-7.306, 14.349, 18.597], [2.041, 5.069, 18.822], [-1.176, 8.181, 18.222], [-3.732, 8.601, 18.087], [-6.792, 11.756, 18.441], [2.231, 2.522, 18.122], [-0.555, 5.68, 18.441], [-3.172, 6.162, 18.299], [-6.285, 9.15, 18.273], [-9.193, 12.188, 18.553], [-0.135, 3.218, 18.4], [-2.624, 3.638, 18.436], [-5.636, 6.756, 18.208], [-8.712, 9.762, 18.447], [0.52, 0.846, 18.071]]}, "structure_relaxed_in_r2scan": {"lattice_angstrom": [[4.013, 4.013, 0.0], [-12.04, 12.04, 0.0], [1.639, -1.077, 36.186]], "species": ["Ga", "Ga", "Ga", "Ga", "Ni", "Zr", "Ni", "Zr", "Ni", "Ni", "Zr", "Ni", "Ni", "Zr", "Ni", "Ni", "Ni", "Ga", "Ga", "Ga", "Ni", "Ge", "Ni", "Zr", "Zr", "Zr", "Ni", "Ni", "Ge", "Ge", "Ge", "Zr", "Ni", "Ni", "Ge", "Ge", "Ge", "Zr", "Ge", "Ge", "Zr", "Ge", "Ge", "Ni", "Ge", "Ge", "Ge", "Ge", "Ge", "Ge", "Ge", "Ge", "Ge", "Ge", "Ge", "Ge", "Ge", "Ge", "Ge", "Ge", "Ge", "Ge", "Ge", "Ge", "Ge", "Ge", "Ge", "Ge", "Ge", "Ge", "Ge", "Ge", "Ge", "Ge", "Ge", "Ge", "Ge", "Ge", "Ge", "Ge", "Ge", "Ge", "Ge", "Ge", "Ge", "Ge", "Ge", "Ge", "Ge", "Ge", "Ge", "Ge", "Ge", "Ge", "Ge", "Ge", "Ge", "Ge", "Ge", "Ge", "Ge", "Ge", "Ge", "Ge", "Ge", "Ge", "Ge", "Ge", "Ge", "Ge", "Ge", "Ge", "Ge", "Ge", "Ge", "Ge", "Ge", "Ni", "Ge", "Ge", "Ge", "Ge", "Ge", "Zr", "Ge", "Zr", "Ge", "Ge", "Zr", "Ge", "Ni", "Ni", "Zr", "Ga", "Ni", "Zr", "Ni", "Zr", "Ga", "Ni", "Ni", "Ni", "Ga", "Ga", "Ni", "Ni", "Ni", "Zr", "Zr", "Zr", "Ni", "Ni", "Zr", "Ni", "Ga", "Ni", "Ga", "Ni", "Ga", "Ga", "Zr", "Zr", "Zr", "Zr", "Ni", "Ni", "Ni", "Ni", "Ga", "Ga", "Ga", "Ga", "Ni", "Ni", "Ni", "Ni", "Zr", "Zr", "Zr", "Zr", "Ni", "Ni", "Ni", "Ni", "Ga", "Ga", "Ga", "Ga", "Ni", "Ni", "Ni", "Ni"], "cartesian_positions_angstrom": [[-7.242, 13.655, -15.763], [-4.18, 10.78, -15.817], [-1.233, 7.696, -15.464], [1.652, 4.522, -14.846], [-4.807, 13.224, -15.879], [-0.532, 2.625, -15.637], [-3.661, 8.18, -15.733], [-6.226, 8.94, -15.663], [4.085, 3.906, -15.13], [2.046, 2.199, -15.286], [-3.116, 5.59, -15.446], [-1.772, 10.206, -15.726], [-0.709, 5.134, -15.026], [-9.259, 11.797, -15.48], [0.958, 6.825, -14.753], [-6.08, 11.652, -14.558], [-6.294, 14.115, -13.643], [-7.829, 10.146, -13.776], [0.56, 1.451, -13.35], [-4.879, 7.216, -13.697], [-3.457, 11.67, -13.67], [-1.855, 4.023, -13.205], [-0.249, 8.735, -13.383], [-2.767, 9.072, -13.41], [-8.825, 14.643, -12.95], [-0.311, 6.296, -12.514], [2.266, 5.555, -12.534], [-7.549, 12.21, -12.559], [-9.859, 11.961, -12.246], [0.95, 3.674, -11.734], [-5.194, 12.491, -12.338], [-5.508, 9.774, -12.315], [-2.764, 5.723, -11.756], [-1.257, 3.698, -10.952], [-2.624, 11.417, -11.481], [-1.004, 9.188, -11.144], [-3.795, 7.699, -11.211], [0.208, 1.16, -10.552], [-7.828, 10.512, -10.908], [1.365, 6.045, -10.105], [-6.559, 13.943, -10.523], [2.759, 2.245, -10.004], [-1.414, 6.04, -9.878], [-3.097, 9.684, -10.093], [-5.567, 9.888, -9.541], [-9.891, 11.944, -8.688], [-6.223, 7.676, -8.562], [-1.889, 4.03, -8.554], [-2.074, 8.123, -8.598], [2.058, 4.129, -8.538], [-5.977, 12.124, -8.489], [-4.108, 7.882, -7.143], [0.13, 0.14, -7.15], [-0.006, 8.092, -7.19], [-7.991, 12.031, -7.101], [0.056, 3.993, -7.068], [-8.073, 7.998, -7.003], [-8.026, 10.036, -5.646], [-8.031, 14.082, -5.73], [-3.993, 5.986, -5.643], [-4.043, 9.946, -5.695], [0.023, 2.029, -5.629], [0.004, 6.068, -5.729], [-2.007, 10.033, -4.257], [-6.02, 10.033, -4.257], [2.007, 6.02, -4.257], [-2.007, 6.02, -4.257], [-6.02, 14.047, -4.257], [2.007, 2.007, -4.257], [-6.02, 8.027, -2.838], [-6.02, 12.04, -2.838], [-2.007, 4.013, -2.838], [-2.007, 8.027, -2.838], [-10.033, 12.04, -2.838], [2.007, 4.013, -2.838], [0.0, 8.027, -1.419], [-4.013, 8.027, -1.419], [4.013, 4.013, -1.419], [0.0, 4.013, -1.419], [-4.013, 12.04, -1.419], [-8.027, 12.04, -1.419], [-4.013, 6.02, 0.0], [-4.013, 10.033, 0.0], [0.0, 2.007, 0.0], [0.0, 6.02, 0.0], [-8.027, 10.033, 0.0], [-8.027, 14.047, 0.0], [2.007, 6.02, 1.419], [-2.007, 6.02, 1.419], [-6.02, 14.047, 1.419], [2.007, 2.007, 1.419], [-2.007, 10.033, 1.419], [-6.02, 10.033, 1.419], [-2.007, 4.013, 2.838], [-2.007, 8.027, 2.838], [-10.033, 12.04, 2.838], [2.007, 4.013, 2.838], [-6.02, 8.027, 2.838], [-6.02, 12.04, 2.838], [4.013, 4.013, 4.257], [0.0, 4.013, 4.257], [-4.013, 12.04, 4.257], [-8.027, 12.04, 4.257], [0.0, 8.027, 4.257], [-4.013, 8.027, 4.257], [-0.07, 2.094, 5.726], [0.08, 6.056, 5.7], [-8.01, 9.982, 5.722], [-8.077, 14.012, 5.644], [-3.906, 6.047, 5.62], [-4.043, 10.049, 5.705], [1.991, 2.12, 7.114], [-6.102, 13.924, 7.062], [-1.885, 9.788, 6.936], [-6.029, 9.86, 7.237], [-1.985, 2.755, 7.168], [-1.92, 5.348, 6.97], [-3.839, 6.48, 8.156], [-10.631, 12.014, 8.195], [-6.434, 11.915, 8.537], [-5.413, 8.08, 8.978], [2.938, 3.883, 8.762], [-1.817, 6.356, 9.377], [-2.811, 9.44, 9.305], [-0.629, 3.622, 9.728], [1.148, 5.833, 9.652], [-3.786, 4.53, 9.449], [-8.719, 11.931, 9.797], [1.438, 1.878, 10.364], [-4.796, 11.612, 10.332], [-6.593, 7.749, 11.023], [-1.094, 7.708, 11.09], [-4.095, 6.908, 11.342], [3.425, 3.681, 11.395], [-1.054, 2.168, 11.688], [-7.395, 10.402, 11.534], [0.797, 4.08, 11.826], [-1.872, 4.824, 11.875], [-2.504, 9.431, 11.916], [-10.102, 11.429, 11.799], [-8.385, 13.199, 11.794], [-4.849, 9.385, 11.258], [-6.061, 13.122, 11.882], [0.547, 6.459, 12.253], [0.555, 0.922, 13.098], [2.153, 2.516, 13.146], [-5.735, 6.672, 13.849], [-4.287, 11.265, 13.138], [-1.1, 8.082, 13.815], [2.121, 4.914, 14.097], [-8.754, 9.807, 13.886], [-3.747, 8.678, 13.828], [-7.418, 14.495, 14.058], [-6.791, 11.817, 13.89], [-0.196, 3.185, 13.904], [-2.555, 3.516, 14.253], [-9.16, 12.214, 13.954], [-0.53, 5.535, 14.237], [-3.19, 6.157, 14.033], [-6.162, 9.113, 13.611], [-4.814, 7.82, 16.071], [-7.605, 10.633, 16.116], [1.341, 1.706, 15.719], [-1.681, 4.692, 16.353], [-4.266, 5.221, 16.062], [-7.369, 8.093, 15.537], [-10.163, 11.165, 16.403], [-1.242, 2.13, 16.454], [0.347, 6.675, 16.283], [-2.71, 9.723, 15.981], [-5.72, 12.761, 16.079], [3.362, 3.66, 16.319], [0.884, 4.264, 16.488], [-2.225, 7.269, 16.069], [-5.091, 10.39, 15.461], [-8.13, 13.183, 16.388], [-4.243, 11.153, 18.088], [-7.3, 14.303, 18.694], [2.017, 5.023, 18.86], [-1.129, 8.168, 18.278], [-3.653, 8.641, 18.237], [-6.771, 11.721, 18.345], [2.221, 2.488, 18.077], [-0.562, 5.65, 18.506], [-3.154, 6.164, 18.365], [-6.237, 9.197, 18.318], [-9.203, 12.19, 18.57], [-0.123, 3.167, 18.502], [-2.613, 3.581, 18.546], [-5.615, 6.744, 18.337], [-8.716, 9.766, 18.396], [0.491, 0.806, 18.056]]}}], "notes_on_the_results": {"notes": ["at electron barriers under 0.28 eV the Fermi level is inside r²SCAN's own conduction band, whose electrons may hold the barrier up", "at hole barriers under 0.02 eV the Fermi level is inside r²SCAN's own valence band, whose holes may hold the barrier up", "in 2 of its 3 cells the two crystals have mixed, so the interface isn't abrupt: the barrier there is that of the mixed layer found, and not of the contact's own crystal and face, and the interface energy includes the heat of that reaction, as far as this thin cell and short search let it go", "the search could add or remove atoms at the chemical potentials given, as if from a reservoir, and the interface energy includes what that gained; had the two crystals been their only source, with pure elements left over, the same cells would give 0.82 J/m², or less if those elements reacted in turn"]}, "run_times": ["structure search with the learned potential PET-MAD, 5 runs (133 to 194 atoms): 700 to 1,234 s each on 16 vCPUs (AMD EPYC).", "r²SCAN relaxation in our DFT code (133 atoms): 1,051 s on 16 vCPUs (AMD EPYC).", "r²SCAN single point in our DFT code (133 atoms): 1,106 s on 16 vCPUs (AMD EPYC).", "r²SCAN relaxation in our DFT code, 2 runs (192 to 194 atoms): 541 to 652 s each on 60 vCPUs (AMD EPYC, Intel Xeon).", "r²SCAN single point in our DFT code, 2 runs (192 to 194 atoms): 144 to 212 s each on 60 vCPUs (AMD EPYC)."]}